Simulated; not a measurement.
{"formula": "Mg2VF6", "space_group": "P4_2/mnm", "property": "electronic permittivity and Born charges", "method": {"name": "HSE06 perturbation theory, with the ions held, on the structure from r²SCAN+U (U = 1 eV on V), in its magnetic order", "program": "dft", "known_error": "In our tests of HSE06 on 15 magnetic insulators, beside four in which it gave no value or didn't finish, the electronic permittivity was typically 6% from the measured one, and no crystal's mean error was much over 10%, except in two compounds of Eu, whose values were 20 and 51% too high."}, "notes": ["The indices and the reflectance, at normal incidence, hold well below the gap and above the vibrations, and the polarisability is by Clausius and Mossotti's relation. A single permittivity is a mean over directions, and the single index and the reflectance follow from the mean electronic permittivity. The principal indices are listed lowest first, and the birefringence is their spread.", "Tensors have x along a and y in the plane of a and b, and a Born tensor is that of the atom at its site's listed position, with a row for each direction of the field. An element's sites are numbered in the structure's order.", "The structure's stability wasn't tested in HSE06.", "The remaining notes are on the crystal's structure and ground state.", "In our tests on five chlorides and bromides, the gap in r²SCAN with a U was up to 1.5 eV too narrow. We have tested no fluoride, whose gap may be several eV too narrow.", "r²SCAN+U can choose the wrong magnetic order, or give one to a crystal that really has none."], "caution": "The crystal's structure or ground state is in some doubt; see the notes after the results.", "structure": {"cell": {"a": 4.692, "c": 9.321}, "sites": [["Mg", "4e", 0, 0, 0.3332], ["V", "2a", 0, 0, 0], ["F", "4f", 0.3116, 0.3116, 0], ["F", "8j", 0.2996, 0.2996, 0.3265]], "relaxed_in": "r²SCAN+U (U = 1 eV on V)", "starting_structure": "a calculated one from the Alexandria database"}, "values": {"electronic_permittivity": 2.08, "refractive_index": 1.44, "principal_refractive_indices": [1.436, 1.436, 1.451], "birefringence": 0.015, "reflectance_below_the_gap": 0.033, "electronic_polarisability_Å3_per_formula_unit": 6.47, "electronic_permittivity_tensor": [[2.06, 0, 0], [0, 2.06, 0], [0, 0, 2.11]], "born_charges_e": [{"site": "Mg", "mean": 2.08, "tensor": [[2.04, 0.08, 0], [0.08, 2.04, 0], [0, 0, 2.16]]}, {"site": "V", "mean": 2.03, "tensor": [[1.96, 0.14, 0], [0.14, 1.96, 0], [0, 0, 2.18]]}, {"site": "F1", "mean": -1.04, "tensor": [[-1.09, -0.37, 0], [-0.37, -1.09, 0], [0, 0, -0.94]]}, {"site": "F2", "mean": -1.03, "tensor": [[-0.97, -0.27, -0.12], [-0.27, -0.97, -0.12], [-0.11, -0.11, -1.15]]}]}, "ground_state": {"method": "r²SCAN+U", "program": "dft", "energy_above_hull_meV_per_atom": 4, "magnetic_order": "ferromagnetic", "kind_of_order_is_decided_in_this_method": false}, "notes_on_the_results": {"notes": ["The remaining notes are on the crystal's structure and ground state.", "The magnetic order is undecided, since the lowest states are too close to rank with confidence.", "The gap depends on the order: in r²SCAN+U and on the same k-points, another state, with opposed spins and no net moment, has a gap that is 0.16 eV wider."]}, "run_times": {"this_property": ["HSE06 single point (18 atoms, 32 k-points, spin-polarised): 23 s on 16 vCPUs (AMD EPYC).", "HSE06 DFPT permittivity and Born charges with their ground state (18 atoms, 32 k-points, further k-points of its own for the field's response, spin-polarised): 2.0 min on 32 vCPUs (AMD EPYC).", "Together these used 70 vCPU-minutes."]}}